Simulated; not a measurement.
{"formula": "Ni5ZnAl6", "space_group": "Cmmm", "property": "optical response and colour of a metal", "method": {"name": "r²SCAN", "program": "dft", "known_error": "In our tests on 21 metals, its reflectance near 633 nm missed the measured one by 4 percentage points in the median, but by 19 to 28 in copper, TiN and AuAl₂, and in an earlier test by 38 in VN."}, "notes": ["The spectrum is that of independent particles, without local fields or spin–orbit coupling. The free electrons' damping isn't calculated, but taken as 0.1 eV. The transitions between bands are smeared by 0.1 eV, and their lifetimes, which would smooth peaks and dips, are left out.", "A reflectance is a flat surface's at normal incidence, and the colour is that of its mirror reflection in daylight. They and ε are means over polarisations. The film is free-standing and has that mean ε, and the sunlight is AM1.5G. The sphere is far smaller than the wavelength, and a value for a range is a mean over photon energy. The dip is the lowest clear local minimum from 390 to 750 nm, and its place is only rough.", "The lowest plasmon is taken as the first energy at which ε₁ rises through zero with an ε₂ under 2, or under 5 if that zero is sharp. The strongest peak of energy loss can lie far higher. Over 8 eV ε₁ often grazes zero, so the plasmon can be many eV wide, and another zero could have counted. Its energy hasn't been tested against measurement."], "structure": {"cell": {"a": 4.08, "b": 12.26, "c": 5.822}, "sites": [["Ni", "2a", 0, 0, 0], ["Ni", "4i", 0, 0.3358, 0], ["Ni", "4j", 0, 0.3347, 0.5], ["Zn", "2d", 0, 0, 0.5], ["Al", "4l", 0, 0.5, 0.2383], ["Al", "8n", 0, 0.1716, 0.244]], "relaxed_in": "r²SCAN", "starting_structure": "a calculated one from the Alexandria database"}, "values": {"unscreened_plasma_energy_of_free_electrons_eV": 6.1, "least_unscreened_plasma_energy_over_polarisations_eV": 5.75, "polarisation_of_plasmon_and_onset": "none, as they are those of the mean ε", "lowest_plasmon_eV": 17.52, "interband_onset_eV": null, "reflectance_percent": {"450 nm": 55, "550 nm": 53, "633 nm": 47, "650 nm": 46}, "permittivity_at_633_nm": {"ε1": 5.7, "ε2": 17}, "dip_in_reflectance": {"wavelength_nm": 740, "reflectance_percent": 39}, "interband_ε2": {"0.5 eV": 44, "0.75 eV": 20, "1 eV": 9.7, "1.25 eV": 7.4, "1.5 eV": 7.2, "2 eV": 18, "3 eV": 11, "5 eV": 11}, "colour_CIELAB": {"L*": 77, "a*": -3, "b*": -2, "C*": 4}, "sunlight_absorbed_by_an_opaque_piece_percent": 39, "daylight_through_a_10_nm_film_percent": 23, "width_of_hyperbolic_range_eV": 0.0, "absorption_of_a_small_sphere_in_water_um2_per_um3": {"400 to 700 nm": 16, "700 to 1350 nm": 9.0}, "mean_interband_ε2_from_800_to_2500_nm": 15}, "ground_state": {"method": "r²SCAN", "program": "dft", "energy_above_hull_meV_per_atom": 57, "magnetic_order": "none"}, "notes_on_the_results": {"notes": ["The free electrons' plasma energy is 6.10 eV (6.4 along a, 5.7 along b and 6.2 along c). The mean ε₁ first rises through zero at 1.61 eV, but with an ε₂ of 9.1 that is too damped to count as a plasmon. The lowest zero that is sharp, or has little loss, is the plasmon at 17.52 eV.", "Up to 8 eV, the mean ε₂ of the transitions between bands has local peaks of 20 at 2.2 eV and 13 at 4.2 eV. It is already over 1 at 0.3 eV, the lowest energy that is looked at, so no onset is given. A clear window, in which it stays under 1 just above the plasmon, is looked for only where the plasmon lies under 5 eV.", "At 633 nm, depending on the polarisation, it reflects 45% along a, 48% along b and 48% along c, a contrast of 2 points by the unrounded values.", "Between 0.5 and 5 eV, a small sphere of it in water absorbs with its most prominent peak at 3.40 eV, where its cross-section for each volume is 39 μm² per μm³ and ε is −0.39 + 7.8i for the polarisation that absorbs most. The sphere's plasmon needs ε₁ near −3.5 and a small ε₂.", "From 5.04 eV to 5.36 eV, ε₁ is negative for one polarisation and positive for another, and that is the widest of several such stretches. But to count as hyperbolic it has to be larger in size than ε₂ in both, and no such range is 0.05 eV wide. Within that stretch it comes nearest at 5.32 eV, where ε is −0.28 + 11i along a, −0.40 + 12i along b and 0.43 + 12i along c."]}, "run_times": {"this_property": ["r²SCAN single point with independent-particle optics (12 atoms, 432 k-points, 216-point k-mesh for the optics, 134 bands, k·p interpolation between the k-points): 1.9 min on 4 vCPUs (AMD EPYC)."]}}